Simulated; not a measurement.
{"formula": "Ba2YMoO6", "space_group": "P2_1/c", "property": "magnetic ordering temperature, exchange couplings and magnons", "method": {"name": "r²SCAN+U (U = 2.7 eV on Mo) fit to collinear orders' energies, with a classical Monte Carlo", "program": "The DFT code and UppASD 6.0.2", "known_error": "On oxides and fluorides with a U it was mostly too low, and came within a quarter of the measured ordering temperature for 7 of 9 in our first test but only 1 of 11 in a second, where it gave 0.1 to 2 times the measured one, and it was far too high for a ferromagnetic iodide."}, "notes": ["The couplings are from the energies of collinear orders, with the relaxed crystal held. 17 runs were made, in cells of up to 40 atoms. The k-meshes have 32 to 75 points.", "The Curie–Weiss temperature is much rougher than an ordering temperature, and can have the wrong sign where couplings compete.", "A coupling's neighbours are the number of such pairs that an atom of its first site has, on average.", "With the same couplings, quantum spins S would have mean-field and Curie–Weiss temperatures (S + 1)/S times as large as these classical ones.", "With a U the couplings and magnons may still be too strong. Classical spins order too low, which can hide that in the temperature.", "The remaining notes are on the crystal's structure and ground state.", "The crystal's structure is within 0.1 Å of space group C2/m.", "The gap in r²SCAN+U may be too narrow, but a U on Mo or W can also open a gap in a crystal that is really a metal.", "r²SCAN+U can choose the wrong magnetic order, or give one to a crystal that really has none.", "A U can give moments to a compound with one d electron that really has none, as it does the metal SrVO₃, and VO₂, whose ions really pair."], "caution": "Some of these results are doubtful; see the notes after them.", "values": {"curie_temperature_K": 16, "mean_field_temperature_K": 26, "curie_weiss_temperature_K": 26, "model_keeps_the_order": true, "magnon_bandwidth_meV": 39, "mean_spins_with_what_they_induce_μB": {"Mo": 1.0}, "chief_couplings": [{"pair": "Mo–Mo", "distance_Å": 5.96, "neighbours": 4, "J_meV": 1.24}, {"pair": "Mo–Mo", "distance_Å": 5.96, "neighbours": 4, "J_meV": 1.22}, {"pair": "Mo–Mo", "distance_Å": 8.39, "neighbours": 2, "J_meV": -0.72}, {"pair": "Mo–Mo", "distance_Å": 8.46, "neighbours": 2, "J_meV": -0.81}]}, "measured": ["Measured on Ba2YMoO6 (double perovskite, Fm-3m): Curie-Weiss temperature -91 K.", "Measured on Ba2YMoO6 (double perovskite, Fm-3m): Curie-Weiss temperature -219 K."], "structure": {"cell": {"a": 5.938, "b": 5.929, "c": 10.334, "beta": 125.05}, "sites": [["Ba", "4e", 0.2504, -0.0001, 0.7501], ["Y", "2a", 0, 0, 0], ["Mo", "2d", 0.5, 0, 0.5], ["O", "4e", 0.2522, 0.2384, 0.4903], ["O", "4e", 0.2623, 0.771, 0.4912], ["O", "4e", 0.2812, -0.0005, 0.2626]], "relaxed_in": "r²SCAN+U (U = 2.7 eV on Mo)", "starting_structure": "a guess, made by putting other elements into a known structure and scaling its cell"}, "ground_state": {"method": "r²SCAN+U", "program": "dft", "energy_above_hull_meV_per_atom": 0, "magnetic_order": "ferromagnetic"}, "notes_on_the_results": {"notes": ["They are fitted to E = −Σ J e·e over pairs of unit vectors, so a positive J favours parallel spins. There are 6 couplings, out to 8.5 Å, which take in those of longer bonds. Of the couplings, 2 are too small to tell from none, and taken as none. The fit has no separate term for one bond within that reach, at 8.39 Å, so its coupling is either missing or taken in by others. The fit misses the energies by 0.13 meV per spin, where those energies span 10.0 meV per spin. So large a misfit could hide weak couplings that matter, so the results are rough.", "All of one atom's couplings add up to: Mo +6.73 meV.", "In the model this order is stable against every small turn, so no spiral, canting or other order lies lower.", "The order's stiffness depends on distant couplings, which stand in for all longer ones, so the Monte Carlo's figure is rough. Couplings that oppose this order cancel 31% of those that favour it. The Monte Carlo's figure is sensitive to errors in that share.", "The magnons are from linear spin-wave theory without anisotropy, and the stiffness D of ħω = Dq² is 42 meV Å², the geometric mean of three principal values that run from 35 to 60. That is an exchange stiffness A of 0.11 pJ/m. But the long waves depend too much on distant couplings for that to be given as a value."]}, "run_times": {"this_property": ["r²SCAN+U single point, 17 runs (spin-polarised): from 12 s (20 atoms, 75 k-points) to 99 s (40 atoms, 32 k-points) on 16 vCPUs, summing to 10 min.", "UppASD, classical Heisenberg Monte Carlo temperature scan with the model's ground state and spin waves (2 spins and 12 couplings per cell, supercells of some thousands of spins): 26 s on 16 vCPUs (AMD EPYC).", "Together these used 2.9 vCPU-hours."]}}